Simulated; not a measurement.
{"formula": "BaSnF6", "space_group": "R-3", "property": "electric field gradients and quadrupole couplings", "method": {"name": "r²SCAN", "program": "dft", "known_error": "In our tests on 74 crystals, 83 quadrupole couplings of various elements lay typically 10% from the measured ones, and within 25% four times in five, though small ones can be far off."}, "notes": ["The gradients are for atoms at rest. Vzz is the tensor's principal value of largest size. A coupling is the size of eQVzz/h, for the isotope's tabulated quadrupole moment Q (Stone, IAEA, INDC(NDS)-0833, 2021).", "Spin–orbit coupling is left out, which can move the gradients at and beside Sn. In our tests it moved some heavy elements' by next to nothing, and Bi's in Bi₂Se₃ by over half.", "The remaining notes are on the crystal's structure and ground state.", "The gap of a halide in r²SCAN is typically 25 to 35% too narrow, by our tests."], "values": {"sites": {"Ba": {"Vzz_1e21_V_per_m2": 6.42, "asymmetry": 0.0, "Vzz_axis": "along c", "isotope": "137Ba", "quadrupole_coupling_size_MHz": 36.6, "highest_NQR_line_MHz": 18.3}, "Sn": {"Vzz_1e21_V_per_m2": -4.9, "asymmetry": 0.0}, "F": {"Vzz_1e21_V_per_m2": 10.9, "asymmetry": 0.31}}}, "structure": {"cell": {"a": 7.405, "c": 7.383}, "sites": [["Ba", "3a", 0, 0, 0], ["Sn", "3b", 0, 0, 0.5], ["F", "18f", 0.0668, 0.2346, 0.6656]], "relaxed_in": "r²SCAN", "starting_structure": "a calculated one from the Materials Project"}, "ground_state": {"method": "r²SCAN", "program": "dft", "energy_above_hull_meV_per_atom": 0, "magnetic_order": "none"}, "run_times": {"this_property": ["r²SCAN single point with electric field gradients (8 atoms, 320 k-points): 4 s on 4 vCPUs (AMD EPYC)."]}}